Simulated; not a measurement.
{"formula": "RbBr", "space_group": "Fm-3m", "property": "the optical frequencies, with the atoms that move in each", "method": {"name": "lattice dynamics at Γ, starting from the crystal as relaxed in optB86b-vdW", "program": "VASP 6.6.1", "run_in": "optB86b-vdW", "as_run": ["VASP calculated the vibrations at Γ from displacements in optB86b-vdW, for the relaxed crystal."], "in_general": "The harmonic frequencies at the zone centre of the primitive cell are calculated in the ground state's own method and magnetic order, for a metal or an insulator. They leave out the longitudinal shift, anharmonicity and the rest of the zone, so they can't show that a crystal is stable. Against 15 or more crystals' measurements, r²SCAN's and HSE06's highest frequency was typically 2 or 3% off, more if soft. Our DFT code gives the force constants, or VASP the forces on displaced atoms, from which our own scripts take them. The scripts impose the crystal's symmetry and the acoustic sum rule, and find the modes."}, "notes": ["VASP calculated the vibrations at Γ from displacements in optB86b-vdW, for the relaxed crystal."], "values": {"lowest_optical_vibration_at_Γ_in_cm⁻¹": 93, "highest_vibration_at_Γ_without_the_longitudinal_shift_in_cm⁻¹": 93}, "structure": {"cell": {"a": 6.859}, "sites": [["Rb", "4a", 0, 0, 0], ["Br", "4b", 0.5, 0.5, 0.5]], "relaxed_in": "optB86b-vdW", "starting_structure": "a measured one from the Crystallography Open Database"}, "notes_on_the_results": {"notes": ["Optical vibrations at Γ in cm⁻¹: 93 (×3). Its kinetic energy is 52% Br and 48% Rb. In a polar crystal these are the transverse frequencies.", "Each element's frequency in cm⁻¹, if one of its atoms moved in every primitive cell, all in step, with the other atoms held, as a root mean square over sites and directions: Rb 65 and Br 67. The root mean square of all the frequencies at Γ, with the three acoustic ones as zero, is 66 cm⁻¹."]}, "run_times": {"this_calculation": ["VASP, optB86b-vdW forces in one displaced cell for Γ phonons, 2 runs (2 atoms, 5×5×5 k-mesh): 35 to 37 s each on 16 vCPUs (AMD EPYC)."]}}